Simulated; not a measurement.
{"formula": "Rb7H5Se", "space_group": "Cmcm", "property": "effective masses", "method": {"name": "r²SCAN+rVV10 without spin–orbit coupling or phonons, as the bare bands' conductivity masses, averaged over each edge's carriers at 300 K", "program": "The DFT code and BoltzTraP2 26.3.1", "known_error": "In our tests against HSE06 with spin–orbit coupling, r²SCAN's mean masses were 8% off for the electrons of 12 semiconductors and 13% off for the holes of nine, which were mostly too light."}, "notes": ["A carrier's mass is the harmonic mean over directions.", "The distance to the next band is the least at one k-point, among the states within 0.1 eV of the edge.", "Spin–orbit coupling splits a degenerate valence top, and can make the holes' density-of-states mass lighter.", "Values are capped at 50 mₑ. A heavier mass is only rough, and the interpolation's noise can make it far too light.", "Coordinates of k are in the reciprocal axes of the conventional cell.", "The remaining notes are on the crystal's structure and ground state.", "The gap in r²SCAN+rVV10 is typically 20 to 30% too narrow, by our tests."], "values": {"electron_mass_mₑ": 1.6, "electron_masses_by_direction_mₑ": {"along a": 1.1, "along b": 1.4, "along c": 4.9}, "electron_density_of_states_mass_mₑ": 1.9, "effective_density_of_conduction_states_at_300_K_per_cm3": 6.5e+19, "conduction_bottom_at": "Γ", "distance_to_the_next_conduction_band_eV": 0.0, "hole_mass_mₑ": 2.1, "hole_masses_by_direction_mₑ": {"along a": 0.72, "along b": "over 50", "along c": "over 50"}, "hole_density_of_states_mass_mₑ": 5.5, "effective_density_of_valence_states_at_300_K_per_cm3": 3.2e+20, "valence_top_at": "zone-boundary point k = (0, 1, 0)", "distance_to_the_next_valence_band_eV": 0.0}, "structure": {"cell": {"a": 4.474, "b": 13.671, "c": 24.968}, "sites": [["Rb", "4c", 0, 0.4738, 0.25], ["Rb", "8f", 0, 0.0959, 0.611], ["Rb", "8f", 0, 0.182, 0.1708], ["Rb", "8f", 0, 0.3664, 0.5337], ["H", "4a", 0, 0, 0], ["H", "8f", 0, 0.2732, 0.0701], ["H", "8f", 0, 0.4587, 0.6401], ["Se", "4c", 0, 0.7982, 0.25]], "relaxed_in": "r²SCAN+rVV10", "starting_structure": "a calculated one from the Alexandria database"}, "ground_state": {"method": "r²SCAN+rVV10", "program": "dft", "energy_above_hull_meV_per_atom": 26, "magnetic_order": "none"}, "notes_on_the_results": {"notes": ["Holes, whose edge lies at the zone-boundary point k = (0, 1, 0): 0.72 mₑ along a, 100 along b and 41000 along c, with a harmonic mean of 2.15. Their density-of-states mass, with all bands and valleys, is 5.51 mₑ. Two bands meet at the edge, to within 5 meV."]}, "run_times": {"this_property": ["r²SCAN+rVV10 single point with band energies, 5 runs (26 atoms, 15 k-points): from 14 s (bands at 28 k-points) to 76 s (bands at 320 k-points) on 16 vCPUs (Intel Xeon), summing to 3.6 min.", "r²SCAN+rVV10 single point with band energies (26 atoms, 15 k-points, bands at 1 k-point): 21 s on 4 vCPUs (Intel Xeon).", "BoltzTraP2, band interpolation and Boltzmann transport (26 atoms, 6 bands, 335 irreducible k-points): 2 s on 4 vCPUs (Intel Xeon).", "Together these used 60 vCPU-minutes."]}}